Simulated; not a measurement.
{"formula": "Zn3Mn3O8", "space_group": "C2/m", "property": "surface energy and band edges", "of": {"face": "(0 0 1)", "terminations": ["Mn, with Zn at 0.49 Å beneath it as cut", "Zn, with O at 0.57 Å beneath it as cut"]}, "method": {"name": "r²SCAN on a slab, with HSE06 for the band edges that are marked so", "program": "dft", "known_error": "Magnets with a gap are untested, and on ten faces of other crystals ionisation energies were on average 0.8 eV too low in r²SCAN and 0.4 eV off in HSE06, and up to 1.7 and 1.1 too low."}, "notes": ["The slab was started in the crystal's magnetic order, and no other was tried at the face.", "The band edges given are the crystal's own.", "The surface stress is rough: in our test on one face of a metal, it went from 0.8 to 1.9 N/m with the mesh and the thickness.", "The moments are sizes, for each element's outermost atoms, however deep those lie. Each is within a sphere whose radius is about 0.4 of its atom's shortest bond, so a change in that bond at the face changes the value by that alone.", "The cut breaks 10.0 Mn–O (1.90 to 1.93 Å) and 6.6 Zn–O (1.97 Å) bonds per nm², for the two new faces together.", "The slab's two sides differ, so its energy and stress are their means, and any pair of numbers is in the order of the terminations.", "The slab's atoms weren't shaken in DFT, so any distortion that orders the orbitals at the face may have been missed. In our tests with a U on six faces whose ions have a choice of orbitals, shaking lowered two surface energies, by 12 and 23%.", "The slab is bare and stoichiometric. A learned potential (PET-OMat) chose its cut and starting positions, from which r²SCAN relaxed it, with its middle held. A reconstruction may have been missed.", "The remaining notes are on the crystal's structure and ground state.", "r²SCAN can choose the wrong magnetic order, or give one to a crystal that really has none."], "caution": "Some of these results are doubtful; see the notes after them.", "values": {"mean_surface_energy_J_per_m2": 1.41, "ionisation_energy_eV": [2.48, 5.26], "electron_affinity_eV": [2.37, 5.16], "ionisation_energy_hse06_eV": [2.81, 6.55], "electron_affinity_hse06_eV": [1.32, 5.07], "work_function_eV": [2.47, 5.25], "mean_tensile_surface_stress_averaged_over_directions_N_per_m": -1.2, "outer_atoms_move_out_from_slab_middle_A": [{"Mn": -0.01}, {"Zn": -0.7}], "moment_within_spheres_of_topmost_atoms_μB": [{"Mn": 3.75}, {"Mn": 2.44}], "their_moment_within_spheres_in_the_crystal_μB": [{"Mn": 2.6}, {"Mn": 3.28}]}, "structure": {"cell": {"a": 10.101, "b": 5.961, "c": 6.005, "beta": 125.58}, "sites": [["Zn", "2a", 0, 0, 0], ["Zn", "4i", 0.3751, 0, 0.6012], ["Mn", "2c", 0, 0, 0.5], ["Mn", "4e", 0.25, 0.25, 0], ["O", "4i", 0.231, 0, 0.7173], ["O", "4i", 0.2466, 0, 0.1988], ["O", "8j", 0.0142, 0.2257, 0.7437]], "relaxed_in": "r²SCAN", "starting_structure": "a guess, made by putting other elements into another crystal's structure, and relaxing or resizing it with learned potentials", "slab": {"atoms": 70, "thickness_A": 24.4, "surface_cell": {"a": 5.86, "b": 5.86, "gamma": 118.9}}}, "ground_state": {"method": "r²SCAN", "program": "dft", "energy_above_hull_meV_per_atom": 18, "magnetic_order": "ferromagnetic", "kind_of_order_is_decided_in_this_method": false}, "notes_on_the_results": {"notes": ["The slab has next to no gap. That may be because its faces have states of their own or charge passes between them, but also because its d or f electrons have filled other orbitals than in the crystal, so all its values are doubtful.", "HSE06 was run on a mesh that is coarse for a slab with no gap, so its band edges are less sure.", "HSE06 changes the step in potential across the face by 0.9 eV, far more than usual, so its band edges are less sure.", "In r²SCAN+U (U = 1.7 eV on Mn) the crystal has a gap of 0.25 eV. Here it's relaxed and cut without the U, which our slabs keep only for closed shells, or for magnets with a clear gap. The slab's d or f electrons may still have settled in other orbitals than the crystal's, which isn't checked directly.", "Another cut of this face gives 1.29 J/m².", "The remaining notes are on the crystal's structure and ground state.", "The magnetic order is undecided, since the lowest states are too close to rank with confidence.", "The gap depends on the order: in r²SCAN and on the same k-points, another state, with opposed spins and no net moment, has a gap that is 0.31 eV wider.", "Without a U, the gap in r²SCAN of a compound with moments on an open d shell can be several times too narrow."]}, "run_times": {"this_property": ["The learned potential PET-OMat, first guess at the structure, which DFT may not use (14 atoms): 9 s on 4 vCPUs (AMD EPYC).", "The learned potential PET-OMat, screening and relaxations of candidate slabs, 3 runs (at most 96 atoms): from 2.6 min (1 face) to 5.0 min (12 faces) on 16 vCPUs (Intel Xeon), summing to 11 min.", "r²SCAN single point, 35 runs (spin-polarised): from 10 s (14 atoms, 175 k-points) to 22 min (70 atoms, 100 k-points, cell with vacuum) on 16 vCPUs (Intel Xeon), summing to 2.8 h.", "r²SCAN single point (140 atoms, 49 k-points, spin-polarised, cell with vacuum): 39 min on 32 vCPUs (Intel Xeon).", "r²SCAN relaxation in a fixed cell, 14 runs (spin-polarised, cell with vacuum): from 81 s (42 atoms, 16 k-points, 7 steps) to 26 min (70 atoms, 49 k-points, 11 steps) on 16 vCPUs (Intel Xeon), summing to 91 min.", "HSE06 single point with band energies (14 atoms, 48 k-points, bands at 2 k-points, spin-polarised): 42 s on 16 vCPUs (Intel Xeon).", "r²SCAN single point with band energies, 2 runs (14 atoms, bands at 1 k-point, spin-polarised): 15 s (48 k-points) and 28 s (5×5×5 k-mesh) on 4 vCPUs (Intel Xeon).", "r²SCAN single point with band energies, 5 runs (spin-polarised, cell with vacuum): from 7.8 min (70 atoms, 25 k-points, bands at 38 k-points) to 14 min (140 atoms, 16 k-points, bands at 20 k-points) on 16 vCPUs (Intel Xeon), summing to 59 min.", "HSE06 single point, 6 runs (spin-polarised, cell with vacuum): from 3.9 min (42 atoms, 9 k-points) to 22 min (84 atoms, 6 k-points) on 16 vCPUs (Intel Xeon), summing to 70 min.", "Together these used 126 vCPU-hours.", "These runs were for 6 cuts of its faces together."]}}